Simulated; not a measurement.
{"formula": "PuPt4Au", "space_group": "F-43m", "property": "relaxed structure and formation energy", "method": {"name": "r²SCAN", "program": "dft", "known_error": "On compounds of Pa to Cm in our tests, with or without rVV10, it missed over 50 measured formation enthalpies by 0.07 to 0.08 eV per atom and 147 volumes by 2.2% on average."}, "notes": ["A learned potential took the relaxation's first steps, and DFT finished it. No distortion of lower symmetry was looked for, except any that an order of spins or orbitals brings, so the crystal may be unstable against one.", "The values with spin–orbit coupling rest on a further run, with no atom moved and the spins started along c. All the others leave it out. With Pa to Cm we haven't tested the coupling's effect on the formation energy against measurement, and it can differ much between functionals and between programs.", "The hull is built from a list of measured and predicted phases of these elements, in the same method. Most of those were relaxed by a learned potential and then loosely by DFT, which in a few left the potential's cell as it was.", "In our tests the cohesive energies of 22 transition metals missed by 0.4 eV per atom on average, and a compound carries its elements' errors in proportion.", "In our tests the cohesive energies of Th to Cm missed by up to 1 eV per atom.", "The density takes Pu's mass number as 244.", "The states at the Fermi level are averaged over about 0.1 eV.", "Our list of phases has no other structure of this formula, so none was compared.", "A partly filled 5f shell has several states in r²SCAN, and a calculation can end in one that is up to 0.1 eV per atom above the lowest, with another gap and another ranking of the magnetic orders. In our tests, r²SCAN's volumes for metals with moments on plutonium ran from 6% too small to 10% too large.", "The moments on plutonium are the spins alone, without the orbital moment, which opposes the spin and is usually as large or larger. The real moments on plutonium, and their order, may be quite different, and in many such metals they vanish. With five 5f electrons plutonium's real moment is about 1 μB at most, and with six it is zero, so a larger spin here doesn't mean a larger real moment.", "Plutonium has no stable isotope, so this crystal is radioactive.", "DFT can miss strong correlation in the 5f bands of plutonium, so the real states at the Fermi level may be quite different.", "r²SCAN can give a metal moments that are too large, or that the real one lacks, and can choose the wrong order."], "caution": "Some of these results are doubtful; see the notes after them.", "values": {"formation_energy_eV_per_atom": -0.695, "energy_above_hull_meV_per_atom": 0, "cohesive_energy_eV_per_atom": 5.59, "band_gap_eV": 0.0, "states_at_fermi_level_per_eV_per_atom": 0.78, "unenhanced_sommerfeld_coefficient_mJ_per_K2_per_mol_of_atoms": 1.84, "density_g_per_cm3": 18.89, "volume_Å3_per_atom": 17.89, "magnetic_order": "ferromagnetic", "kind_of_order_is_decided_in_this_method": false, "net_moment_μB_per_formula_unit": 4.31, "formation_energy_with_spin_orbit_eV_per_atom": -0.679, "band_gap_with_spin_orbit_eV": 0.0, "states_at_fermi_level_with_spin_orbit_per_eV_per_atom": 0.52, "dimensions_of_bonding": 3, "is_polar": false, "nearest_neighbours_Å": {"Pt–Pt": 2.66, "Pt–Au": 3.13, "Pu–Pt": 3.13}, "neighbours": {"Pu": "12 Pt at 3.13 Å and 4 Au at 3.27 Å", "Pt": "6 Pt (3 at 2.66 and 3 at 2.68 Å), 3 Au at 3.13 Å and 3 Pu at 3.13 Å [icosahedron]", "Au": "12 Pt at 3.13 Å and 4 Pu at 3.27 Å"}, "lowest_mixture_of_other_formulas": [{"formula": "PuPt4", "space_group": "C2/m", "share_of_atoms": 0.833, "formation_energy_eV_per_atom": -0.763, "structure_is_by_analogy": true}, {"formula": "Au", "share_of_atoms": 0.167}], "energy_above_that_mixture_meV_per_atom": -59}, "structure": {"cell": {"a": 7.545}, "sites": [["Pu", "4a", 0, 0, 0], ["Pt", "16e", 0.6245, 0.6245, 0.6245], ["Au", "4c", 0.25, 0.25, 0.25]], "relaxed_in": "r²SCAN", "before_relaxation": {"source": "a calculated one from the Alexandria database", "space_group": "F-43m", "cell": {"a": 7.586}, "sites": [["Pu", "4a", 0, 0, 0], ["Pt", "16e", 0.6246, 0.6246, 0.6246], ["Au", "4c", 0.25, 0.25, 0.25]]}}, "notes_on_the_results": {"notes": ["Opposed spins lay about as low or lower in the rougher runs, and that order may not have been relaxed in the structure by which parallel spins then gained, so the kind of order isn't decided.", "The formation energy is relative to distorted δ-Pu (not its usual form, antiferromagnetic in r²SCAN, unlike the real metal), fcc Pt and fcc Au.", "The relaxed crystal is itself among the listed phases, one built by analogy.", "A distortion to a lower symmetry shifts atoms by up to 0.06 Å, which is averaged out in the structure that is given.", "Spin–orbit coupling's change in the states at the Fermi level is so large that it may come from a sharp peak in the density of states, and is then unreliable."]}, "run_times": {"relaxation_and_ground_state": ["The learned potential PET-OMat, first guess at the structure, which DFT may not use (6 atoms): 10 s on 4 vCPUs (AMD EPYC).", "r²SCAN single point, 10 runs (spin-polarised): from 26 s (6 atoms, 5×5×5 k-mesh) to 5.0 min (12 atoms, 256 k-points, light settings) on 4 vCPUs (Intel Xeon), summing to 22 min.", "r²SCAN single point, 2 runs (12 atoms, 500 k-points, spin-polarised): 94 s to 2.0 min each on 16 vCPUs (Intel Xeon).", "r²SCAN relaxation (6 atoms, 7×7×7 k-mesh, spin-polarised, 4 steps): 2.2 min on 4 vCPUs (Intel Xeon).", "r²SCAN relaxation, 5 runs (spin-polarised): from 58 s (6 atoms, 9×9×9 k-mesh, 4 steps) to 6.7 min (12 atoms, 196 k-points, 5 steps) on 16 vCPUs (Intel Xeon), summing to 17 min.", "r²SCAN single point with band energies (6 atoms, 1,024 k-points, bands at 209 k-points, spin-polarised): 92 s on 16 vCPUs (Intel Xeon).", "r²SCAN single point with density of states (6 atoms, 6×6×6 k-mesh, 12×12×12 k-mesh for the density of states, spin-polarised): 24 s on 16 vCPUs (Intel Xeon).", "r²SCAN+SOC single point with density of states (6 atoms, 6×6×6 k-mesh, 12×12×12 k-mesh for the density of states): 6.1 min on 16 vCPUs (Intel Xeon).", "Together these used 9.3 vCPU-hours."]}}